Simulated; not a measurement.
{"formula": "Cs2CeBi2S6", "space_group": "C2/m", "property": "orbital make-up of the electronic states", "method": {"name": "r²SCAN+rVV10, with Löwdin's projections of the states", "program": "our DFT code", "known_error": "In our tests on 61 crystals, our DFT code and VASP agreed within 0.05 eV on a centre and 1 point on a share nine times in ten, but another choice of orbitals often changes a share by 10 to 60% of itself, and typically moves a centre by 0.1 eV, or by 0.3 for an early metal's d and 0.7 for a metal's p."}, "notes": ["Our DFT code projects the states on free atoms' orbitals, made orthogonal by Löwdin's method, and our own script averages over energy, so counts and shares are approximate.", "A shell's centre is the mean energy of the middle 80% of its filled states, over all its element's atoms, and its marks are the means around their 10% and 90% points. Its count includes its share of the bonds, so a formally empty shell has one too.", "Energies are from the valence-band top, and states are counted down to −12 eV, or −17 for Cs 5p, Ce 5d, Bi 6s, Bi 6p and S 3p. A shell may have gaps between its marks, so its centre is a mean and needn't be a level. Weight in a distant band can pull a mark far out, and the centre too.", "The shares of the highest filled and the lowest empty state are means over any states that are degenerate with them. Those within 0.3 eV can differ, since a flatter band nearby can outweigh that state.", "The rest of the states lies in shells that aren't named, such as most elements' outer s, or in no orbital, as between the atoms. Most metals' empty p shells aren't projected on, so their neighbours' counts and shares take in part of that weight.", "The empty d shell of Cs isn't projected on, so the other atoms' shares take in part of that weight.", "The d shell of Ce is wide enough to take in part of the neighbours' states, so its weight in the filled states can be too high.", "These states are calculated without spin–orbit coupling, which would split Bi 6p, Ce 4f and Cs 5p.", "The remaining notes are on the crystal's structure and ground state.", "r²SCAN leaves the 4f electron of trivalent Ce at the Fermi level, which can make an insulator a metal. A partly filled 4f shell has several states in r²SCAN, and a calculation can end in one that is up to 0.1 eV per atom above the lowest."], "caution": "The crystal's structure or ground state is in some doubt; see the notes after the results.", "structure": {"cell": {"a": 7.072, "b": 12.265, "c": 8.535, "beta": 106.67}, "sites": [["Cs", "4g", 0, 0.1697, 0], ["Ce", "2c", 0, 0, 0.5], ["Bi", "4h", 0, 0.3326, 0.5], ["S", "4i", 0.2593, 0, 0.3162], ["S", "8j", 0.2255, 0.1626, 0.6842]], "relaxed_in": "r²SCAN+rVV10", "starting_structure": "a calculated one from the Alexandria database"}, "values": {"filled_shells": {"Cs 5p": {"electrons_per_atom": 6.0, "centre_eV": -8.04, "lower_mark_eV": -8.5, "upper_mark_eV": -7.8}, "Ce 5d": {"electrons_per_atom": 2.1, "centre_eV": null, "lower_mark_eV": null, "upper_mark_eV": -0.8}, "Ce 4f": {"electrons_per_atom": 1.0, "centre_eV": -0.89, "lower_mark_eV": -1.8, "upper_mark_eV": -0.3}, "Bi 6s": {"electrons_per_atom": 2.0, "centre_eV": -9.55, "lower_mark_eV": -12.9, "upper_mark_eV": -2.2}, "Bi 6p": {"electrons_per_atom": 2.1, "centre_eV": null, "lower_mark_eV": null, "upper_mark_eV": -2.2}, "S 3p": {"electrons_per_atom": 4.7, "centre_eV": -1.7, "lower_mark_eV": -3.6, "upper_mark_eV": -0.7}}, "shares_within_0.3_eV_of_the_valence_band_top_percent": {"S 3p": 73, "Bi 6s": 13, "Ce 4f": 9, "Ce 5d": 2, "the rest": 2}, "shares_within_0.3_eV_of_the_conduction_band_bottom_percent": {"Ce 4f": 96, "S 3p": 2, "Bi 6p": 1}, "shares_of_the_highest_filled_state_percent": {"S 3p": 74, "Bi 6s": 13, "Ce 4f": 11, "the rest": 2}, "shares_of_the_lowest_empty_state_percent": {"Ce 4f": 99}}, "ground_state": {"method": "r²SCAN+rVV10", "program": "our DFT code", "energy_above_hull_meV_per_atom": 9, "magnetic_order": "none"}, "notes_on_the_results": {"notes": ["Part of Ce 5d lies far down, among the s bands, which pull its lower mark down to −11.9 eV, and can pull its centre too, which comes out at −3.52 eV, so neither is given as a value.", "Part of Bi 6p lies far down, among the s bands, which pull its lower mark down to −11.5 eV, and can pull its centre too, which comes out at −3.97 eV, so neither is given as a value.", "The highest energy at which Cs 5p holds most of the states is −7.67 eV, and the next band begins 3.65 eV above that.", "The remaining notes are on the crystal's structure and ground state.", "Spin–orbit coupling narrows the gap in r²SCAN+rVV10 little, if at all. In our tests on such compounds of Pb, Bi or Po, that gap was typically 20 to 30% narrower than HSE06's, which may itself be too wide.", "Its Ce comes out tetravalent, with no moment, which is doubtful in a compound without N, O, F or Cl: in our tests Ce was trivalent in all 30 such compounds that had a gap and a measured structure, though most of their formulas ask for that. So the real crystal, if it exists, may have moments on Ce, and then a narrower gap or none, whatever the method's usual error."]}, "run_times": {"this_property": ["Our DFT code, r²SCAN+rVV10 single point with density of states (11 atoms, 75 k-points, 700-point k-mesh for the density of states): 39 s on 16 vCPUs (Intel Xeon)."]}}